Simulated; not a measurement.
{"formula": "CdMnI4", "space_group": "C2/m", "property": "Bader charges", "method": {"name": "r²SCAN+U+rVV10 (U = 1.7 eV on Mn), with Bader's analysis of the density", "program": "our DFT code", "known_error": "In our tests on over 100 crystals, our DFT code's and VASP's mean charges of an element differed by 0.01 e in the median, and by about 0.3 e at most, in perchlorates, where our DFT code's match a calculation with all the electrons."}, "notes": ["Sites are numbered by element in the order of the structure's list, and are given only where an element's atoms differ by 0.05 e or more.", "A Bader charge is not an oxidation state: in a salt it's usually smaller, and in an alloy it also counts how the atoms share the space.", "Our own script averages the atoms' charges, and gives any maximum of the density on a bond between two like atoms of a non-metal or metalloid to those atoms.", "The values leave out spin–orbit coupling.", "The remaining notes are on the crystal's structure and ground state.", "In our tests on five chlorides and bromides, the gap in r²SCAN with a U was up to 1.5 eV too narrow.", "With spin–orbit coupling a gap in r²SCAN+U+rVV10 is usually too narrow, so it needn't be nearer the real one than the gap without.", "r²SCAN+U+rVV10 can choose the wrong magnetic order, or give one to a crystal that really has none."], "structure": {"cell": {"a": 15.557, "b": 4.194, "c": 7.28, "beta": 117.92}, "sites": [["Cd", "2a", 0, 0, 0], ["Mn", "2d", 0, 0.5, 0.5], ["I", "4i", 0.1225, 0, 0.7827], ["I", "4i", 0.3761, 0, 0.7031]], "relaxed_in": "r²SCAN+U+rVV10 (U = 1.7 eV on Mn)", "starting_structure": "a calculated one, made by putting other elements into a structure from the Materials Project or the Crystallography Open Database and relaxing it with the learned potential PET-OMat"}, "values": {"mean_charges_e": {"Cd": 0.9, "Mn": 1.22, "I": -0.53}, "charges_of_unlike_sites_e": {"I1": -0.56, "I2": -0.5}, "mean_basin_volumes_Å3": {"Cd": 18.4, "Mn": 13.7, "I": 44.3}}, "ground_state": {"method": "r²SCAN+U+rVV10", "program": "our DFT code", "energy_above_hull_meV_per_atom": 3, "magnetic_order": "antiferromagnetic"}, "run_times": {"this_property": ["Our DFT code, r²SCAN+U+rVV10 single point with Bader charges (12 atoms, 120 k-points, spin-polarised): 64 s on 16 vCPUs (Intel Xeon)."]}}